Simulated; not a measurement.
{"formula": "BaLuCuFeO5", "space_group": "P4mm", "property": "magnetic ground state among collinear orders", "method": {"name": "r²SCAN+U (U = 3 eV on Cu and 2.5 eV on Fe)", "program": "dft", "known_error": "On oxides and halides with a U in our tests, it told rightly whether a magnet has a net moment or is an antiferromagnet in 158 of 184, missed measured ordered moments by 0.3 μB on average, and gave an order to 10 of 11 that really have none. Its competing phases and elements may have used one too. Put on one zero, their energies agreed within 0.13 meV per atom in nine of ten, but about one magnetic run in fifty ended in another state."}, "notes": ["The moments are spins alone, and a site's is that within a sphere whose radius is about 0.4 of its atom's shortest bond.", "A label such as O1 counts that element's sites, in the structure's order.", "In our tests on ten oxides and oxychlorides of divalent Cu, the gap in r²SCAN with a U missed measured ones by 0.4 eV on average, and was from 1.0 too narrow to 0.4 too wide.", "Where Cu is beyond divalent, the gap and the moments can be false: r²SCAN with a U gave both to LaCuO₃, whose films are paramagnetic metals (Wang et al., arXiv:2504.07369, 2025)."], "caution": "Some of these results are doubtful; see the notes after them.", "values": {"magnetic_order": "antiferromagnetic", "kind_of_order_is_decided_in_this_method": true, "net_moment_μB_per_formula_unit": 0.0, "site_moments_μB": {"Cu": [0.59, -0.59], "Fe": [3.72, -3.72], "O1": [0.21, -0.21]}, "list_of_orders": [{"order": "the ground state's order (spins opposed in all of the Cu–Fe pairs at 3.52 Å, all of the Cu–Cu pairs at 3.85 Å, all of the Fe–Fe pairs at 3.85 Å and none of the Cu–Fe pairs at 4.24 Å)", "energy_meV_per_magnetic_atom": -186}, {"order": "spins opposed in none of the Cu–Fe pairs at 3.52 Å, all of the Cu–Cu pairs at 3.85 Å, all of the Fe–Fe pairs at 3.85 Å and none of the Cu–Fe pairs at 4.24 Å", "energy_meV_per_magnetic_atom": -183}, {"order": "spins opposed in all of the Cu–Fe pairs at 3.52 Å, all of the Cu–Cu pairs at 3.85 Å, all of the Fe–Fe pairs at 3.85 Å and all of the Cu–Fe pairs at 4.24 Å", "energy_meV_per_magnetic_atom": -182}, {"order": "Cu opposed to Fe (spins opposed in all of the Cu–Fe pairs at 3.52 Å, none of the Cu–Cu pairs at 3.85 Å, none of the Fe–Fe pairs at 3.85 Å and all of the Cu–Fe pairs at 4.24 Å)", "energy_meV_per_magnetic_atom": -13.0}, {"order": "parallel spins", "energy_meV_per_magnetic_atom": 0}]}, "structure": {"cell": {"a": 3.84, "c": 7.758}, "sites": [["Ba", "1a", 0, 0, 0], ["Lu", "1a", 0, 0, 0.4648], ["Cu", "1b", 0.5, 0.5, 0.2573], ["Fe", "1b", 0.5, 0.5, 0.7056], ["O", "1b", 0.5, 0.5, 0.9445], ["O", "2c", 0.5, 0, 0.2823], ["O", "2c", 0.5, 0, 0.6366]], "relaxed_in": "r²SCAN+U (U = 3 eV on Cu and 2.5 eV on Fe)", "starting_structure": "a calculated one from the Materials Project"}, "ground_state": {"method": "r²SCAN+U", "program": "dft", "energy_above_hull_meV_per_atom": 5}, "notes_on_the_results": {"notes": ["By their coarse meshes of k-points, the list's energies can be several meV off.", "Spins are opposed in all of the Cu–Fe pairs at 3.48 Å and in all of the Cu–Cu pairs at 3.84 Å. The spins form (111) layers 1.1 to 1.4 Å apart, two up and two down. The pairs that O bridges at over 140° are Cu–O–Cu at 3.84 Å (168°), all opposed; Fe–O–Fe at 3.84 Å (149°), all opposed; and Cu–O–Fe at 4.28 Å (180°), all parallel.", "This is the lowest state found from 15 collinear starts. The list's distances and energies, per Cu or Fe atom, are from rougher runs with fewer k-points, on the structure relaxed from parallel spins. With the two compared states relaxed and with the full k-points, this state lies 180 meV per Cu or Fe atom below parallel spins. The list leaves out further states, from −181 up. In the list, the states at −13.0 and 0 are metals.", "The electrons with a U may settle in several states, and this is the lowest that a search found in this cell."]}}